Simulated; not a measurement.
{"formula": "SmCoSi", "space_group": "P4/nmm", "property": "magnetic moments under pressure", "method": {"name": "r²SCAN, from cells of slightly less and more volume with the shape and atoms relaxed, at 0 K", "program": "our DFT code", "known_error": "In our tests of r²SCAN on three strongly magnetic metals, the net moment's fall with pressure was within 12% of the measured one in two of them, but three times too small in YFe₂, and in 29 crystals whose d ln m/d ln V was 1 or more, another meta-GGA found no magnetic order in half, and typically differed by a factor of two in the rest; none of those tests used our PAW files with 4f in the core."}, "notes": ["The remaining notes are on the crystal's structure and ground state.", "Sm is calculated as trivalent, with its 4f electrons held in the core, so their moment and levels are left out. Its PAW file is pslibrary's, regenerated with an added f projector that was set by agreement with VASP.", "r²SCAN can give a metal moments that are too large, or that the real one lacks, and can choose the wrong order."], "caution": "The crystal's structure or ground state is in some doubt; see the notes after the results.", "structure": {"origin_choice": 2, "cell": {"a": 4.03, "c": 6.784}, "sites": [["Sm", "2c", 0.25, 0.25, 0.3116], ["Co", "2a", 0.75, 0.25, 0], ["Si", "2c", 0.25, 0.25, 0.8243]], "relaxed_in": "r²SCAN", "starting_structure": "a calculated one from the Materials Project"}, "values": {"log_moment_slope_with_log_volume": 1.35, "hydrostatic_bulk_modulus_GPa": 77.8}, "ground_state": {"method": "r²SCAN", "program": "our DFT code", "energy_above_hull_meV_per_atom": 0, "magnetic_order_without_4f_moments": "antiferromagnetic"}, "notes_on_the_results": {"notes": ["With 2% less and more volume (steps of 0.02 in ln V), and the shape and atoms relaxed, in the same magnetic order, the pressure changes by +1.68 and −1.43 GPa, which is a bulk modulus of 77.8 GPa. Each 1% of volume changes a by 0.21% and c by 0.58%.", "The integral of the spin density's size, which is 0.37 μB per atom, changes by −2.72% when squeezed and by +2.68% when stretched, so d ln m/d ln V is 1.35.", "The remaining notes are on the crystal's structure and ground state.", "Learned potentials relaxed some other structures of this formula and put them higher, and DFT didn't calculate them, so one may still be lower.", "In its magnetic order, a distortion strains the crystal by up to 0.9%, which is averaged out in the structure that is given."]}, "run_times": {"this_property": ["Our DFT code, r²SCAN relaxation in a fixed cell, 8 runs (12 atoms, 420 k-points, spin-polarised): from 27 s (1 step) to 71 s (4 steps) on 16 vCPUs (AMD EPYC), summing to 6.8 min."]}}